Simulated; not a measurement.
{"formula": "Ni5Al", "space_group": "Cmmm", "property": "optical response and colour of a metal", "method": {"name": "r²SCAN", "program": "dft", "known_error": "In our tests on 21 metals, its reflectance near 633 nm missed the measured one by 4 percentage points in the median, but by 19 to 28 in copper, TiN and AuAl₂, and in an earlier test by 38 in VN."}, "notes": ["The spectrum is that of independent particles, without local fields or spin–orbit coupling. The free electrons' damping isn't calculated, but taken as 0.1 eV. The transitions between bands are smeared by 0.1 eV, and their lifetimes, which would smooth peaks and dips, are left out.", "A reflectance is a flat surface's at normal incidence, and the colour is that of its mirror reflection in daylight. They and ε are means over polarisations. The film is free-standing and has that mean ε, and the sunlight is AM1.5G. The sphere is far smaller than the wavelength, and a value for a range is a mean over photon energy.", "These are the figures of the magnetic order that is given, and can change much with that order. The plasma energy and colour can be far off if the moments are false.", "The lowest plasmon is taken as the first energy at which ε₁ rises through zero with an ε₂ under 2, or under 5 if that zero is sharp. The strongest peak of energy loss can lie far higher. Over 8 eV ε₁ often grazes zero, so the plasmon can be many eV wide, and another zero could have counted. Its energy hasn't been tested against measurement.", "The remaining notes are on the crystal's structure and ground state.", "r²SCAN can give a metal moments that are too large, or that the real one lacks, and can choose the wrong order."], "caution": "The crystal's structure or ground state is in some doubt; see the notes after the results.", "values": {"unscreened_plasma_energy_of_free_electrons_eV": 4.83, "least_unscreened_plasma_energy_over_polarisations_eV": 4.46, "polarisation_of_plasmon_and_onset": "along c", "interband_onset_eV": null, "reflectance_percent": {"450 nm": 62, "550 nm": 65, "633 nm": 66, "650 nm": 67}, "permittivity_at_633_nm": {"ε1": -11, "ε2": 23}, "interband_ε2": {"0.5 eV": 82, "0.75 eV": 62, "1 eV": 52, "1.25 eV": 40, "1.5 eV": 31, "2 eV": 22, "3 eV": 11, "5 eV": 6.1}, "plasmonic_quality_−ε1/ε2_at_633_nm": 0.48, "colour_CIELAB": {"L*": 85, "a*": 0, "b*": 2, "C*": 2}, "sunlight_absorbed_by_an_opaque_piece_percent": 31, "daylight_through_a_10_nm_film_percent": 21, "absorption_of_a_small_sphere_in_water_um2_per_um3": {"400 to 700 nm": 16, "700 to 1350 nm": 3.7}, "mean_interband_ε2_from_800_to_2500_nm": 52}, "structure": {"cell": {"a": 3.527, "b": 10.493, "c": 3.506}, "sites": [["Ni", "2a", 0, 0, 0], ["Ni", "4i", 0, 0.3309, 0], ["Ni", "4j", 0, 0.1672, 0.5], ["Al", "2c", 0.5, 0, 0.5]], "relaxed_in": "r²SCAN", "starting_structure": "a calculated one from the Alexandria database"}, "ground_state": {"method": "r²SCAN", "program": "dft", "energy_above_hull_meV_per_atom": 17, "magnetic_order": "ferromagnetic"}, "notes_on_the_results": {"notes": ["The free electrons' plasma energy is 4.83 eV (4.8 along a, 4.5 along b and 5.2 along c). The plasmon is given for light polarised along c, where the crystal conducts best. That polarisation's ε₁ first rises through zero at 4.42 eV, but with an ε₂ of 4.4 that is too damped to count as a plasmon. With such a loss a zero counts only if its width is under a fifth of its energy, and this one's width is 1.46 eV. The lowest zero that is sharp, or has little loss, is the plasmon at 12.34 eV.", "Up to 8 eV, the mean ε₂ of the transitions between bands has a local peak of 8.7 at 5.6 eV. For light polarised along c, the ε₂ of the transitions between bands is already over 1 at 0.3 eV, the lowest energy that is looked at, so no onset is given. A clear window, in which it stays under 1 just above the plasmon, is looked for only where the plasmon lies under 5 eV.", "Between 0.5 and 5 eV, a small sphere of it in water absorbs with its most prominent peak at 4.11 eV, where its cross-section for each volume is 79 μm² per μm³ and ε is −2.2 + 5.1i for the polarisation that absorbs most. The sphere's plasmon needs ε₁ near −3.5 and a small ε₂.", "From 5.47 eV to 5.67 eV, ε₁ is negative for one polarisation and positive for another, and that is the widest of several such stretches. But to count as hyperbolic it has to be larger in size than ε₂ in both, and no such range is 0.05 eV wide. Within that stretch it comes nearest at 5.62 eV, where ε is 0.00 + 8.4i along a, −0.38 + 8.3i along b and 0.50 + 9.2i along c.", "The remaining notes are on the crystal's structure and ground state.", "Learned potentials relaxed some other structures of this formula and put them higher, and DFT didn't calculate them, so one may still be lower."]}, "run_times": {"this_property": ["r²SCAN single point with independent-particle optics (6 atoms, 1,344 k-points, 48 empty bands, spin-polarised): 37 min on 4 vCPUs (AMD EPYC)."]}}